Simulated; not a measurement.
{"formula": "Ge4SeS3", "space_group": "P-1", "property": "a dopant's or impurity's charge states, levels and formation energy", "of": {"defect": "O on Se's site"}, "series": ["Guests on Se's site in Ge4SeS3 (P-1)", "O on Se's site in different crystals"], "results": {"r²SCAN+rVV10": {"method": {"name": "r²SCAN+rVV10 supercell at one k-point, searched from several starting structures in PBEsol, corrected for its size, and set against HSE06's band edges, with the energies of the states that are stable or nearly so from a larger supercell of 144 atoms at four k-points", "program": "VASP 6.6.1 for the supercells and the alignment of the band edges, and our DFT code for the host's permittivities, gap in HSE06 and competing phases, with our own scripts for the search, the relaxations and the size correction", "known_error": "As it's run here, against 16 measured levels of s and p elements on a site (12 in Si or Ge), this method was 0.09 eV off on average, or 7% of the gap (34% at worst), where guessing mid-gap is 31% off. That passed our mark. It gave no value for 2 more. The tests of the method as it's run here weren't blind: the calculation, and our rules for which values count, were refined after results on those cases had been seen, though nothing was fitted to them. Formation energies were checked only for 8 interstitial 3d metals in Si, and were 0.43 eV (16%) from measured ones on average, and mostly too low.", "formation_energies": "They are VASP's, all raised by 0.10 eV, which is our DFT code's difference from it on single points at a charge of 0, each with its own elements. That is because VASP's PAW files here are lighter."}, "values": {"host_band_gap_in_HSE06_eV": 1.62, "stable_charges": [0, -2], "further_charges_may_be_stable": true, "transition_levels": [{"charges": "0/-2", "above_valence_band_eV": 1.57, "below_conduction_band_eV": 0.05}], "formation_energy_with_fermi_level_at_valence_band_top_eV": {"0": 0.94, "-2": 4.07}, "formation_energy_with_fermi_level_in_mid_gap_eV": 0.94, "growth_for_these_energies": {"favours_the_defect": "most", "chemical_potentials_from_elements_at_0_K_eV": {"O": -2.85, "Se": -0.48}, "in_equilibrium_with": ["the phases into which the crystal would decompose, in its place", "elemental Ge", "solid GeSe from Alexandria", "solid GeO₂ from the Materials Project"]}}, "bader_charges": {"method": "Bader's partition of r²SCAN+rVV10's density in our DFT code, on VASP's structures and spins, in units of e. They are usually much smaller than formal charges.", "by_the_cell's_charge": {"0": {"guest": -1.27, "atom_that_it_replaces": -0.68, "nearest_neighbours": [{"element": "Ge", "count": 3, "mean_charge": 1.01, "in_the_perfect_crystal": 0.8}]}, "−2": {"guest": -1.29, "atom_that_it_replaces": -0.68, "nearest_neighbours": [{"element": "Ge", "count": 3, "mean_charge": 0.88, "in_the_perfect_crystal": 0.8}]}}}, "second_code": {"method": "Our DFT code repeated the stable states in r²SCAN+rVV10 as single points on VASP's structures and spins, with its own PAW files and its own energies of the elements. It then searched each for a lower electronic state, with the spin free and the atoms held. The structures, the band edges, any change in a larger supercell and any hydrogen-like estimate are taken from the first calculation, so those aren't checked.", "formation_energy_from_the_elements_in_mid_gap": {"VASP_eV": -1.54, "dft_eV": -1.43, "difference_as_percent": 6.6}, "search_by_charge": {"0": "It found no state more than 0.05 eV lower.", "−2": "It found no state more than 0.05 eV lower."}}}, "HSE06": {"method": {"name": "HSE06 supercell at one k-point, with the atoms relaxed from where r²SCAN+rVV10 left them after a search in PBEsol, and corrected for its size, with r²SCAN+rVV10's changes of energy in a larger supercell of 144 atoms at four k-points", "program": "Our DFT code, after the semilocal runs in VASP 6.6.1, with our own scripts for the search, the relaxations and the size correction", "known_error": "As it's run here, against 18 measured levels of s and p elements on a site (13 in Si or Ge), this method was 0.08 eV off on average, or 9% of the gap (36% at worst), and mostly too high, where guessing mid-gap is 32% off. That passed our mark. The tests of the method as it's run here weren't blind: the calculation, and our rules for which values count, were refined after results on those cases had been seen, though nothing was fitted to them."}, "values": {"host_band_gap_eV": 1.64, "stable_charges": [0], "transition_levels": []}}, "DD-RSH-CAM": {"method": {"name": "DD-RSH-CAM supercell at one k-point, with the atoms relaxed from where r²SCAN+rVV10 left them after a search in PBEsol, and corrected for its size, with r²SCAN+rVV10's changes of energy in a larger supercell of 144 atoms at four k-points", "program": "Our DFT code, after the semilocal runs in VASP 6.6.1, with our own scripts for the search, the relaxations and the size correction", "known_error": "As it's run here, against 16 measured levels of s and p elements on a site (13 in Si or Ge), this method was 0.10 eV off on average, or 10% of the gap (42% at worst), and mostly too high, where guessing mid-gap is 31% off. That passed our mark. It gave no value for 2 more. The tests of the method as it's run here weren't blind: the calculation, and our rules for which values count, were refined after results on those cases had been seen, though nothing was fitted to them."}, "values": {"host_band_gap_eV": 1.57, "stable_charges": [0], "transition_levels": []}}}, "agreement": "The functionals r²SCAN+rVV10, HSE06 and DD-RSH-CAM disagree on whether this defect can turn negative (an acceptor level): in r²SCAN+rVV10 it is stable at a charge of 0 and −2; in HSE06 and DD-RSH-CAM at 0. A level counts here however deep it is, and needn't dope the crystal. Further charges may be stable in r²SCAN+rVV10. No level has a value in two of them. These results aren't independent: the hybrids start from r²SCAN+rVV10's structures and spins, or from each other's, and try no other charge, and r²SCAN+rVV10 takes HSE06's band edges.", "formation_energy_from_the_elements_in_mid_gap": {"about": "The guest comes from its element at 0 K, and any atom that it replaces returns to its own, so no compound limits their chemical potentials. The Fermi level is in the middle of HSE06's gap, and each method has its own lowest charge there. The elements have r²SCAN's structures and magnetic orders in each method, but for weak moments and moves worth under 0.05 eV, and any change that r²SCAN found in a larger supercell is added in each. Unless it's noted otherwise, the r²SCAN and rev-vdW-DF2 values are VASP's, shifted by our DFT code's difference from it on single points in r²SCAN. The HSE06 value comes from the same code and supercells as its levels, with no dispersion forces. The rev-vdW-DF2 value comes from single points in VASP on r²SCAN's structures and spins, at each charge within 0.5 eV of the lowest in r²SCAN. HSE06's and rev-vdW-DF2's formation energies haven't been checked against measurements.", "r²SCAN+rVV10": {"program": "VASP, shifted towards our DFT code", "charge": 0, "energy_eV": -1.43}, "HSE06": {"program": "our DFT code", "charge": 0, "energy_eV": -1.27, "by_charge_with_fermi_level_at_valence_band_top_eV": {"0": -1.27}}, "rev-vdW-DF2": {"program": "VASP, shifted towards our DFT code", "charge": 0, "energy_eV": -1.51}, "agreement": {"on_the_sign": "they agree", "spread_eV": 0.24, "spread_as_percent_of_the_mean_size": 17}}, "explaining_quantities": {"about": "These are for the first supercell, and the charges that came out stable, except those whose energy is only an estimate. Each functional relaxes from the last one's structure, and stops once it's predicted to gain under 8 meV more (16 in r²SCAN, after its first step), so distances may be a few hundredths of an Å off its own minimum, or still the last one's. One k-point can split bonds that should be equal, by as much as 6% for a soft centre in a narrow gap, and so a splitting of that size doesn't show a real distortion. A guest's move off its site may be false too. Orbitals are Kohn–Sham ones at the supercell's one k-point, which misses the band edges, and count from that functional's own valence-band top with no correction for the cell's charge, so they aren't transition levels. The nearest atoms needn't all be bonded.", "host_band_edges_on_r²SCAN+rVV10's_structure_with_the_mean_potentials_aligned": {"r²SCAN+rVV10": {"valence_band_top_eV": 0.0, "conduction_band_bottom_eV": 1.24}, "HSE06": {"valence_band_top_eV": -0.19, "conduction_band_bottom_eV": 1.43}}, "host_static_permittivity_in_r²SCAN_principal_values": [16.8, 17.2, 20.9], "r²SCAN+rVV10": {"moments_and_shares": "within VASP's atomic spheres", "nearest_atoms_of_the_replaced_atom_Å": {"Ge": [2.54, 2.55, 2.57]}, "by_charge": {"0": {"nearest_atoms_Å": {"Ge": [1.99, 2.0, 2.01]}, "guest_off_its_site_Å": 0.61, "largest_move_of_a_host_atom_Å": 0.44, "the_cell's_moment_μB": 0, "highest_filled_orbital": {"eV": -0.24, "percent_on_the_guest": 1}, "lowest_empty_orbital": {"eV": 1.37, "percent_on_the_guest": 1}}, "-2": {"nearest_atoms_Å": {"Ge": [1.95, 1.96, 2.08]}, "guest_off_its_site_Å": 1.33, "largest_move_of_a_host_atom_Å": 1.7, "the_cell's_moment_μB": 0, "highest_filled_orbital": {"eV": 0.35, "percent_on_the_guest": 3}, "lowest_empty_orbital": {"eV": 1.3, "percent_on_the_guest": 2}}}}, "HSE06": {"moments_and_shares": "Hirshfeld's and Voronoi's, in our DFT code", "nearest_atoms_of_the_replaced_atom_Å": {"Ge": [2.54, 2.55, 2.56]}, "by_charge": {"0": {"nearest_atoms_Å": {"Ge": [1.98, 2.0, 2.0]}, "guest_off_its_site_Å": 0.62, "largest_move_of_a_host_atom_Å": 0.45, "the_cell's_moment_μB": 0, "highest_filled_orbital": {"eV": -0.25, "percent_on_the_guest": 1}, "lowest_empty_orbital": {"eV": 1.78, "percent_on_the_guest": 2}}}}, "DD-RSH-CAM": {"moments_and_shares": "Hirshfeld's and Voronoi's, in our DFT code", "nearest_atoms_of_the_replaced_atom_Å": {"Ge": [2.54, 2.55, 2.57]}, "by_charge": {"0": {"nearest_atoms_Å": {"Ge": [1.96, 1.98, 1.99]}, "guest_off_its_site_Å": 0.64, "largest_move_of_a_host_atom_Å": 0.47, "the_cell's_moment_μB": 0, "highest_filled_orbital": {"eV": -0.24, "percent_on_the_guest": 1}, "lowest_empty_orbital": {"eV": 1.73, "percent_on_the_guest": 2}}}}}, "structure": {"host": {"relaxed_in": "r²SCAN+rVV10", "relaxed_by": "our DFT code", "cell": {"a": 5.773, "b": 5.773, "c": 11.269, "alpha": 101.96, "beta": 101.63, "gamma": 101.46}, "sites": [["Ge", "2i", 0.1141, 0.2519, 0.1172], ["Ge", "2i", 0.2436, 0.6238, 0.6297], ["Ge", "2i", 0.2426, 0.8629, 0.371], ["Ge", "2i", 0.3783, 0.2491, 0.8775], ["Se", "2i", 0.299, 0.2985, 0.3499], ["S", "2i", 0.1939, 0.2135, 0.657], ["S", "2i", 0.2077, 0.6946, 0.1495], ["S", "2i", 0.2966, 0.8087, 0.8512]], "starting_structure": "an ordered model of a disordered alloy, made by putting other elements into a structure from the Materials Project or the Crystallography Open Database and relaxing it with the learned potential PET-OMat"}, "defect_in_r²SCAN+rVV10": {"supercell_vectors_Å": [[2.353, -11.303, 0.0], [-11.546, -0.059, -0.001], [-3.515, 2.827, -10.665]], "the_16_nearest_atoms_from_the_guest_by_charge_Å": {"0": [["Ge", -0.62, 0.5, -1.83], ["Ge", -0.06, -1.91, 0.61], ["Ge", 1.85, 0.48, 0.61], ["S", 2.66, 0.15, -1.68], ["S", 0.41, -2.66, -1.67], ["S", -0.82, 2.93, -1.53], ["S", -3.04, 0.18, -1.54], ["S", -2.44, -2.57, 0.44], ["S", 2.01, 2.96, 0.43], ["Ge", -3.54, 0.64, 0.8], ["Ge", -1.35, 3.35, 0.8], ["Ge", 2.8, -2.27, -1.95], ["Ge", -1.65, 1.3, 3.54], ["Se", 0.88, 1.62, 3.7], ["S", -1.46, -1.11, 3.75], ["Ge", -3.0, -2.23, -1.89]], "-2": [["Ge", -0.14, 1.94, -0.21], ["Ge", 1.65, -0.81, -0.7], ["Ge", -1.97, -0.68, -0.06], ["Ge", -0.66, 0.1, 2.7], ["S", -2.6, 1.67, -0.38], ["Ge", 0.51, -0.6, -3.04], ["S", 0.14, 1.8, -2.66], ["S", -1.77, -1.18, -2.41], ["S", 2.86, 1.48, -0.53], ["Se", 1.87, 0.41, 2.79], ["S", -0.47, -2.33, 2.81], ["Ge", 1.13, -3.74, -0.16], ["S", -1.33, -4.04, -0.35], ["Ge", 1.74, 2.94, 2.63], ["Ge", 2.53, 2.18, -2.8], ["Ge", -3.2, 2.04, -2.7]]}}}, "notes": {"on all the methods": ["Charges from +2 to −2 were calculated, in a supercell of 64 atoms whose images lie 11.5 Å apart. There, at one mean-value k-point, away from Γ, VASP relaxed 55 defect structures with PBEsol, and then, with r²SCAN+rVV10, the best at each charge that the defect held. A relaxation stops, often at its first step in the second functional, once it is predicted to gain under 4 meV more in the first or 8 meV in the second (16 after its first step), and that gain is counted. One that runs out of steps may have up to 50 meV left. The size correction (after Kumagai and Oba) uses a static permittivity of 17 to 21 by axis. Of the structures in PBEsol, 24 began from random distortions, at charges of 0 and −2, and five of these came to no usable end. Where PBEsol left other forms near the best there, the lowest few were relaxed in r²SCAN+rVV10 too. Last, one in PBEsol began from the best structure of a nearby charge. That stage, with its finds carried to nearby charges, lowered the first supercell's own state by 0.49 eV at −2.", "An electron that might trap itself beside it wasn't sought.", "Only the nearest neighbours are listed, so longer bonds may be left out.", "Every value leaves out spin–orbit coupling, which in r²SCAN+rVV10 hardly changes the host's gap.", "The host was relaxed with its symmetry kept. On a coarser k-mesh that both codes took, VASP's gap with the supercell's PAW files differs from our DFT code's in HSE06 by +0.005 eV (+0.3%), and in DD-RSH-CAM by +0.045 eV (+2.9%). The conduction-band bottom is set by our DFT code's gap, so depths below it from VASP's cells would change by as much against VASP's own.", "DD-RSH-CAM's share of exact exchange comes from the electronic permittivity in r²SCAN, and wasn't made self-consistent. Fitted to the screening in the random-phase approximation on r²SCAN's bands, its inverse range is 1.26 Å⁻¹.", "The search can still miss a lower structure. In 91 settled defects of a random sample, twelve further random starting structures at each charge that they held lowered the least energy at some Fermi level by over 0.1 eV in 11, in r²SCAN's first supercell. The median of those falls was 0.4 eV (17% of the gap), and the largest 1.9 eV. Counting unstable charges too, 27 of 424 states fell by over 0.1 eV. This record's values include no such further random structures.", "At a charge of −2, the stage with random starts replaced the search's earlier state, for a gain of under 0.5 eV. That earlier state didn't go on to any larger supercell or hybrid, where it could be the lower. ", "To scale any error here, 0.1 eV is 6.2% of this crystal's gap in HSE06. The tests and other runs of ours that the methods' notes cite mostly used earlier builds of the programs."], "on r²SCAN+rVV10": ["Aligned by the mean electrostatic potential, HSE06's valence-band top lies 0.19 eV below r²SCAN+rVV10's, and its conduction-band bottom 0.19 eV above r²SCAN+rVV10's, whose gap is 1.24 eV with the supercell's settings. Unless it is said below, a deep level stays put while those edges move, so its depth changes by that edge's shift.", "With r²SCAN+rVV10, VASP also relaxed the states that are stable or nearly so in a larger supercell, of 144 atoms whose images lie 15.3 Å apart, and corrected them likewise. That changed their energies by −0.02 eV at 0 and +0.01 eV at −2. In that cell they and the perfect crystal were last relaxed with four k-points in place of one, which by itself changed their energies by up to 0.11 eV. The results include those changes, while the structures are the first cell's. Any other charge takes the change of the nearest one that was repeated. Counting from the valence-band top, the first cell alone gave (0/−2) unsettled at 1.55 eV.", "The level (0/−2) is where those two charges cross, but the charge −1 may be stable between them, since its hole might trap itself in so polar a crystal, and no distortion that would trap it was calculated. The charge of 0 may not be stable at all, since the state at a charge of −1 may lie lower.", "At a charge of 0, it has 3 Ge at 2.00 Å, where Se had 3 Ge at 2.55 Å, and lies 0.6 Å off the site. At a charge of −2, it has 3 Ge at 1.95 to 2.08 Å, where Se had 3 Ge at 2.55 Å (of which 2 Ge are now 3.14 to 3.91 Å away), and lies 1.3 Å off the site, and one Ge atom has moved 1.7 Å towards the defect's site.", "These energies put the crystal 27 meV per atom above its competing phases of other formulas, which is within the functional's error, so it is taken as level with them, which narrows the chemical potentials' range or fixes them.", "These further numbers aren't settled. With a calculated band mass of 1.1 free-electron masses, a hydrogen-like model would bind the hole at a charge of −1 by roughly 0.17 eV.", "With the Fermi level at the valence-band top, the formation energy is 2.56 eV at a charge of +2. By these runs that charge is never stable, and in a larger cell the defect may not keep it.", "O₂ is taken as no richer than at 1000 K and 1 bar, and all else is at 0 K.", "The level (0/−2) lies inside r²SCAN's own conduction band, and would leave the gap if it moved with that edge to HSE06's. The level (0/−2) lies so near the conduction-band bottom that the charge −2 may not be stable.", "The chemical potentials rest on energies at 0 K in r²SCAN+rVV10, by our DFT code, of the elements, the host and any competing phases, each relaxed within its symmetry and searched for lower magnetic states in small cells. Those phases were picked from lists of known and predicted crystals by earlier calculations and learned potentials' estimates, so one may have been missed. Unmeasured cells that seem to be only the host with a little of the guest weren't counted."], "on HSE06": ["Our DFT code then relaxed the perfect cell and three of the defect's structures in HSE06, on the same lattice but without dispersion forces. The perfect cell's atoms moved by up to 0.02 Å, which gained 0.02 eV, and the defect's structures were given the same moves beforehand. The valence-band top and the gap of 1.64 eV are HSE06's by our DFT code for the crystal's own cell, whose atoms were relaxed likewise, but on a k-mesh and with its symmetry kept. That widened the gap by 0.02 eV.", "At each structure's end our DFT code searched for a lower electronic state, with the net spin free. The atoms were held in that search, so it can miss a state that is lower only once they have moved. For the states that count it found none more than 0.03 eV lower.", "With r²SCAN+rVV10, VASP also relaxed the states that are stable or nearly so in a larger supercell, of 144 atoms whose images lie 15.3 Å apart, and corrected them likewise. That changed their energies by −0.02 eV at 0 and +0.01 eV at −2. In that cell they and the perfect crystal were last relaxed with four k-points in place of one, which by itself changed their energies by up to 0.11 eV. HSE06 wasn't run in that cell, and its energies at those charges are given the same changes. Any other charge takes the change of the nearest one that was repeated.", "The defect is neutral at every Fermi level, with no level found in the gap. No positive state was found to be stable in the gap. No negative state was found to be stable in the gap (though the crossing (0/−2) lies only 0.01 eV inside the conduction band).", "Counting from the valence-band top, the study from r²SCAN+rVV10's energies, in HSE06's gap of 1.62 eV on r²SCAN's structure, has (0/−2) unsettled at 1.57 eV.", "At a charge of 0, it has 3 Ge at 1.99 Å, where Se had 3 Ge at 2.54 Å, and lies 0.6 Å off the site.", "At a charge of −2 it can rearrange, but the best such structure that was found misses being stable by 0.03 eV where it comes nearest: it has 3 Ge at 1.92 to 2.07 Å, where Se had 3 Ge at 2.54 Å (of which 2 Ge are now 3.15 to 3.99 Å away), and lies 1.4 Å off the site, and one Ge atom has moved 1.7 Å towards the defect's site.", "The defect's own relaxation in HSE06 gained 0.02 eV at +2, 0.01 eV at 0 and 0.04 eV at −2."], "on DD-RSH-CAM": ["Our DFT code then relaxed the perfect cell and three of the defect's structures in DD-RSH-CAM, on the same lattice but without dispersion forces. The perfect cell's atoms moved by up to 0.01 Å, which gained 0.01 eV, and the defect's structures were given the same moves beforehand. The valence-band top and the gap of 1.57 eV are DD-RSH-CAM's by our DFT code for the crystal's own cell, whose atoms were relaxed likewise, but on a k-mesh and with its symmetry kept. That widened the gap by 0.01 eV. DD-RSH-CAM's share of exact exchange falls from 100% at short range to 9% at long range, which is the inverse of the crystal's electronic permittivity, and is half way between at 0.4 Å.", "At each structure's end our DFT code searched for a lower electronic state, with the net spin free. The atoms were held in that search, so it can miss a state that is lower only once they have moved. For the states that count it found none more than 0.03 eV lower.", "With r²SCAN+rVV10, VASP also relaxed the states that are stable or nearly so in a larger supercell, of 144 atoms whose images lie 15.3 Å apart, and corrected them likewise. That changed their energies by −0.02 eV at 0 and +0.01 eV at −2. In that cell they and the perfect crystal were last relaxed with four k-points in place of one, which by itself changed their energies by up to 0.11 eV. DD-RSH-CAM wasn't run in that cell, and its energies at those charges are given the same changes. Any other charge takes the change of the nearest one that was repeated.", "The defect is neutral at every Fermi level, with no level found in the gap. No positive state was found to be stable in the gap. No negative state was found to be stable in the gap (though the crossing (0/−2) lies only 0.02 eV inside the conduction band).", "Counting from the valence-band top, the study from r²SCAN+rVV10's energies, in HSE06's gap of 1.6 eV, has (0/−2) unsettled at 1.57 eV.", "At a charge of 0, it has 3 Ge at 1.98 Å, where Se had 3 Ge at 2.55 Å, and lies 0.6 Å off the site.", "At a charge of −2 it can rearrange, but the best such structure that was found misses being stable by 0.05 eV where it comes nearest: it has 3 Ge at 1.90 to 2.05 Å, where Se had 3 Ge at 2.55 Å (of which 2 Ge are now 3.15 to 3.99 Å away), and lies 1.4 Å off the site, and one Ge atom has moved 1.7 Å towards the defect's site.", "The defect's own relaxation in DD-RSH-CAM gained 0.04 eV at +2, 0.03 eV at 0 and 0.06 eV at −2."]}, "run_times": ["HSE06 single point, with a search for lower states, in our DFT code (64 atoms): 658 s on 8 vCPUs (Intel Xeon).", "HSE06 relaxation, with a search for lower states, in our DFT code, 4 runs (64 atoms): 276 to 1,436 s each on 8 vCPUs (AMD EPYC, Intel Xeon).", "HSE06 band edges of the host in our DFT code, 2 runs (16 atoms): 129 to 139 s each on 16 vCPUs (Intel Xeon).", "HSE06 relaxation of the host's own cell in our DFT code (16 atoms): 64 s on 8 vCPUs (Intel Xeon).", "DD-RSH-CAM single point, with a search for lower states, in our DFT code (64 atoms): 883 s on 8 vCPUs (Intel Xeon).", "DD-RSH-CAM relaxation, with a search for lower states, in our DFT code, 4 runs (64 atoms): 792 to 2,961 s each on 8 vCPUs (AMD EPYC, Intel Xeon).", "DD-RSH-CAM band edges of the host in our DFT code, 2 runs (16 atoms): 126 to 151 s each on 16 vCPUs (Intel Xeon).", "DD-RSH-CAM relaxation of the host's own cell in our DFT code (16 atoms): 215 s on 8 vCPUs (Intel Xeon).", "HSE06 single point of a reference in our DFT code, 2 runs (2 to 3 atoms): 10 to 26 s each on 8 vCPUs (AMD EPYC).", "r²SCAN+rVV10 single point, with a search for lower states, in our DFT code, 3 runs (64 atoms): 60 to 138 s each on 8 vCPUs (AMD EPYC, Intel Xeon).", "r²SCAN+rVV10 single point of a reference in our DFT code, 2 runs (2 to 3 atoms): 4 to 19 s each on 8 vCPUs (AMD EPYC)."]}